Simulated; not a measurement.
{"formula": "MnV(P2O7)2", "space_group": "P1", "property": "piezoelectric response", "method": {"name": "r²SCAN+U (U = 1.7 eV on Mn and 1 eV on V), from the Berry phases and stresses of strained cells, the Born charges and the vibrations at Γ, at 0 K, with those charges from Berry phases, and with the electronic permittivity in HSE06, in its magnetic order", "program": "dft", "known_error": "In our tests of r²SCAN on three crystals like wurtzite, d₃₃ was 2 to 20% from the measured one, and a soft crystal's coefficients, or those whose electrons' and atoms' parts largely cancel, can be much further off; none of those tests was on a magnet."}, "notes": ["Perturbation theory here doesn't take r²SCAN with spin, so the electronic permittivity, on which k² and g rest in part, is HSE06's. In our tests HSE06's electronic permittivity was 5% below the measured one in MnO, and 7 to 25% below PBEsol+U's in four oxides.", "The coefficients are the independent ones of one domain, in Voigt's notation, with x along a and y in the plane of a and b. e is for a held strain, and d for a free crystal. Both change sign in the inverted crystal.", "The remaining notes are on the crystal's structure and ground state.", "In our tests on oxides, the gap in r²SCAN with a U missed measured ones by 0.5 eV on average, and was about as often too wide as too narrow.", "r²SCAN+U can choose the wrong magnetic order, or give one to a crystal that really has none."], "caution": "The crystal's structure or ground state is in some doubt; see the notes after the results.", "structure": {"cell": {"a": 4.759, "b": 6.994, "c": 7.987, "alpha": 87.37, "beta": 88.47, "gamma": 73.11}, "sites": [["Mn", "1a", -0.0026, 0.0016, 0.0017], ["V", "1a", 0.4259, 0.544, 0.5021], ["P", "1a", 0.4498, 0.1571, 0.7668], ["P", "1a", 0.6073, 0.765, 0.1802], ["P", "1a", 0.8171, 0.7675, 0.6909], ["P", "1a", 0.9941, 0.3765, 0.2733], ["O", "1a", 0.0558, 0.7126, 0.5534], ["O", "1a", 0.0872, 0.1865, 0.1863], ["O", "1a", 0.1675, 0.1089, 0.811], ["O", "1a", 0.2546, 0.4458, 0.3284], ["O", "1a", 0.3701, 0.8104, 0.0524], ["O", "1a", 0.3796, 0.3482, 0.6524], ["O", "1a", 0.4836, 0.7443, 0.3599], ["O", "1a", 0.603, 0.6417, 0.672], ["O", "1a", 0.6279, 0.1717, 0.9162], ["O", "1a", 0.6363, 0.9933, 0.6412], ["O", "1a", 0.7892, 0.38, 0.4287], ["O", "1a", 0.7975, 0.9033, 0.1836], ["O", "1a", 0.8081, 0.5437, 0.1454], ["O", "1a", 0.9334, 0.7574, 0.8618]], "relaxed_in": "r²SCAN+U (U = 1.7 eV on Mn and 1 eV on V)", "starting_structure": "a calculated one from the Materials Project"}, "values": {"largest_longitudinal_e_C_per_m2": 0.34, "largest_longitudinal_d_pC_per_N": 3.7, "largest_shear_d_pC_per_N": 8.0, "size_of_hydrostatic_d_pC_per_N": 3.1, "largest_longitudinal_g_mV_m_per_N": 49.7, "largest_thickness_coupling_k2_percent": 1.6, "largest_shear_thickness_coupling_k2_percent": 1.4, "largest_clamped_film_e31f_C_per_m2": 0.45, "largest_harvesting_figure_GPa": 1.4, "e_C_per_m2": {"e11": 0.07, "e12": 0.34, "e13": 0.1, "e14": -0.02, "e15": 0.16, "e16": 0.18, "e21": -0.08, "e22": -0.14, "e23": 0.0, "e24": -0.22, "e25": 0.01, "e26": 0.06, "e31": -0.22, "e32": -0.09, "e33": -0.06, "e34": 0.01, "e35": 0.09, "e36": -0.02}, "d_pC_per_N": {"d11": -0.9, "d12": 3.6, "d13": -1.8, "d14": -1.2, "d15": 3.2, "d16": 5.4, "d21": -0.4, "d22": -1.7, "d23": -0.2, "d24": -4.1, "d25": 1.4, "d26": 2.9, "d31": -1.3, "d32": -0.4, "d33": -0.1, "d34": -0.5, "d35": 1.8, "d36": 0.5}}, "ground_state": {"method": "r²SCAN+U", "program": "dft", "energy_above_hull_meV_per_atom": 28, "magnetic_order": "ferromagnetic", "kind_of_order_is_decided_in_this_method": false}, "notes_on_the_results": {"notes": ["Elastic constants, with the atoms free and no field: C₁₁ = 162, C₁₂ = 42.9, C₁₃ = 30.1, C₂₂ = 104, C₂₃ = 50.5, C₃₃ = 96.0, C₄₄ = 60.5, C₅₅ = 52.2 and C₆₆ = 31.2 GPa, among others.", "The longitudinal e is largest in size along (x, y, z) = (−0.24, 0.86, 0.45), at −0.34 C/m². Of that, +0.17 comes from the electrons with the atoms held, and −0.51 from the atoms' shifts.", "A plate's most nearly longitudinal thickness vibration has a coupling k² of up to 1.6%, with the plate's normal along (x, y, z) = (−0.32, 0.87, 0.37). Along it, the static permittivity with the cell held is 8.7, and the stiffness against stretching is 89 GPa. A shear thickness vibration's k² is up to 1.4%, with the normal along (x, y, z) = (−0.16, 0.98, −0.12). Its motion is along (x, y, z) = (−0.14, 0.36, 0.92), with an e of 0.25 C/m² in size and a stiffness at zero field of 52.8 GPa. The static permittivity along that normal is 9.3.", "In a film that its substrate holds in the plane, the transverse coefficient e₃₁,f, which is the charge on its faces for a stretch in the plane, is up to 0.45 C/m² in size, with the film's normal along (x, y, z) = (−0.90, 0.34, 0.26). With that normal, e₃₁,f is −0.45 C/m² for a stretch along (x, y, z) = (0.40, 0.89, 0.22), against −0.13 for one across that. Of the −0.45, +0.08 comes from the electrons with the atoms held, and −0.53 from the atoms' shifts, to which the vibration at 221 cm⁻¹ (80% O, by kinetic energy) gives −0.30. The harvesting figure e₃₁,f²/ε is up to 1.4 GPa, with the normal along (x, y, z) = (−0.88, 0.37, 0.31), where the film's relative permittivity is 16.0.", "In size, the largest longitudinal d is 3.7 pC/N, along (x, y, z) = (−0.25, 0.89, 0.37). The largest voltage coefficient g of a plate with electrodes on its faces, which is d over the free crystal's permittivity, both along its normal, is 49.7 mV m/N, along (x, y, z) = (−0.19, 0.88, 0.43). The largest shear coefficient of any cut is 8.0 pC/N in size, with the field along (x, y, z) = (0.94, 0.29, −0.19), and the shear in a plane that contains the field. The hydrostatic coefficient, which is the polarisation that an equal pressure on all sides gives, is 3.1 pC/N in size.", "For comparison, the crystal was relaxed again and calculated wholly in PBEsol, with a U of 3.9 eV on Mn and 2.4 eV on V. Its volume there is 1.2% larger. Its gap on the k-mesh is then 1.00 eV. That gives a largest longitudinal e of 0.36 C/m² and d of 4.0 pC/N. That relaxation, and any run in PBEsol with phonons or Berry phases, count in this record's times, but not in its values.", "The remaining notes are on the crystal's structure and ground state.", "The magnetic order is undecided, since the lowest states are too close to rank with confidence.", "The gap depends on the order: in r²SCAN+U and on the same k-points, another state, with opposed spins and no net moment, has a gap that is 0.06 eV wider."]}, "run_times": {"this_property": ["r²SCAN+U finite-difference Γ-point phonons with their ground state (20 atoms, 96 k-points, spin-polarised): 24 min on 16 vCPUs (AMD EPYC).", "r²SCAN+U single point with Berry-phase polarisation, 134 runs (20 atoms, spin-polarised): from 29 s to 3.1 min (both of those: 240 k-points) on 16 vCPUs, summing to 2.6 h.", "HSE06 single point (20 atoms, 36 k-points, spin-polarised): 14 min on 16 vCPUs (Intel Xeon).", "HSE06 DFPT permittivity and Born charges with their ground state (20 atoms, 36 k-points, further k-points of its own for the field's response, spin-polarised): 7.0 min on 32 vCPUs (Intel Xeon).", "PBEsol+U single point, 2 runs (20 atoms, 48 k-points, spin-polarised): 14 to 16 s each on 16 vCPUs (Intel Xeon).", "PBEsol+U single point, 3 runs (20 atoms, spin-polarised): from 11 s (24 k-points, light settings) to 1.7 min (160 k-points) on 4 vCPUs, summing to 2.2 min.", "PBEsol+U search for the lowest filling of the orbitals, 2 runs (20 atoms, 12 k-points, spin-polarised, light settings): 6 to 22 s each on 4 vCPUs.", "PBEsol+U relaxation (20 atoms, 72 k-points, spin-polarised, 8 steps): 27 s on 16 vCPUs (AMD EPYC).", "PBEsol+U single point with band energies, 2 runs (20 atoms, 160 k-points, spin-polarised): 37 s (bands at 74 k-points) and 86 s (bands at 155 k-points) on 16 vCPUs.", "PBEsol+U DFPT Γ-point phonons, permittivity and Born charges with their ground state (20 atoms, 96 k-points, further k-points of its own for the field's response, spin-polarised): 11 min on 16 vCPUs (Intel Xeon).", "PBEsol+U single point with Berry-phase polarisation, 13 runs (20 atoms, 140 k-points, spin-polarised): 18 to 53 s each on 16 vCPUs, summing to 8.1 min.", "Together these used 61 vCPU-hours."]}}